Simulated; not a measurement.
{"formula": "Zr3IrPdAuZn3", "space_group": "P-6", "property": "Mössbauer parameters", "of": {"nucleus": "197Au"}, "method": {"name": "r²SCAN", "program": "dft", "known_error": "Those of linear gold(I) were 11 to 38% too small, and those of square-planar gold(III) up to 1.9 mm/s off, most of all where the measured one is near zero."}, "notes": ["Spin–orbit coupling is left out, which can move the gradients at and beside Ir and Au. In our tests it moved some heavy elements' by next to nothing, and Bi's in Bi₂Se₃ by over half.", "The line was fitted to shifts from −1.47 to +2.45 mm/s, so one outside that range may be further off."], "structure": {"cell": {"a": 7.277, "c": 3.434}, "sites": [["Zr", "3j", 0.0633, 0.3207, 0], ["Ir", "1b", 0, 0, 0.5], ["Pd", "1d", "1/3", "2/3", 0.5], ["Au", "1e", "2/3", "1/3", 0], ["Zn", "3k", 0.3953, 0.3379, 0.5]], "relaxed_in": "r²SCAN", "starting_structure": "a calculated one from the Open Quantum Materials Database"}, "values": {"sites": {"Au": {"isomer_shift_mm_per_s": null, "quadrupole_splitting_mm_per_s": 2.02, "Vzz_1e21_V_per_m2": 19.0, "asymmetry": 0, "Vzz_axis": "along c"}}}, "ground_state": {"method": "r²SCAN", "program": "dft", "energy_above_hull_meV_per_atom": 0, "magnetic_order": "none"}, "notes_on_the_results": {"notes": ["The parameters are for atoms at rest. Velocities are for the γ ray of 77.3 keV. The splitting has the sign of eQVzz, for the ground level's tabulated quadrupole moment Q of +547 mb (Stone, IAEA, INDC(NDS)-0833, 2021).", "At Au the isomer shift comes out as +5.04 mm/s.", "By Löwdin's projections in the DFT code, Au's d orbitals hold 9.66 electrons, and dxy + dx²−y² − (dxz + dyz)/2 − dz² is −0.06, with z along the axis of Vzz. These counts move charge from anions to cations, so they compare only between sites with like neighbours, and to about 0.03 electron. A positive imbalance makes Vzz more positive, but uneven p orbitals, which aren't counted, often outweigh it.", "The isomer shift is against a source in Pt, from the density at the nucleus by a straight line that is fitted to the measured shifts of 12 sites. It misses those by nearly a fifth of their range, so the shift isn't given as a value."]}, "run_times": {"this_property": ["r²SCAN single point with electric field gradients (9 atoms, 2,904 k-points): 3.1 min on 4 vCPUs (Intel Xeon).", "r²SCAN single point with electric field gradients on a coarser k-mesh as a check (9 atoms, 1,425 k-points): 61 s on 4 vCPUs (Intel Xeon).", "r²SCAN single point (9 atoms, 686 k-points): 46 s on 4 vCPUs (AMD EPYC).", "Together these used 19 vCPU-minutes."]}}